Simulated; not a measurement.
{"material": "amorphous Hf₀.₉Zn₀.₁O₁.₃₈N₀.₃₅ on GaN", "family": "amorphous insulators on GaN and silicon carbide", "design": {"channel": "GaN", "host": "Hf", "guest": "Zn", "share": 0.1, "nitrogen": 0.2}, "what": "one periodic stack of amorphous Hf₀.₉Zn₀.₁O₁.₃₈N₀.₃₅ and GaN(0001), with two interfaces", "formula": "Ga120Hf36Zn4H18N136O61", "method": "Quenched from the melt with the learned potential PET-MAD, and partly relaxed in r²SCAN with the channel's inner planes held. The barriers use this stack's line-up, HSE06 edges for the channel, and dielectric-dependent PBE0 edges for the vibrating glass. The channel is two mirrored halves, whose backs are capped with hydrogen and face each other across a gap.", "check_against_measurements": {"summary": "Barriers for holes were compared with 18 photoemission values from three groups, mostly of simple oxides on GaN. A change of insulator within one group's values was 0.63 eV off, against 1.03 eV for predicting no change, but among the metal oxides alone it was hardly better than predicting no change. Barriers for electrons failed the same check (1.6 eV off, no better than no change), and oxynitrides, the interface's own dipole and the other properties are unchecked.", "properties": {"barrier for holes": {"bar": "missed, with an error in a change of 0.63 eV, where 0.5 was allowed and predicting no change gives 1.03", "least_change_taken_as_resolved": "0.65 eV"}}, "failed": {"barrier for electrons": "an error in a change of 1.63 eV, against a bar of 0.50 and 1.60 for predicting no change"}}, "known_limit": "Against 12 measured cases on GaN and SiC, ten of this method's conduction edges were within about 0.8 eV, as often high as low. MgO's was about 3 eV too low, and that of an oxide of Al and Ti 1.5 eV too high. So a change in the barrier for electrons between insulators was no better than predicting none.", "caveats": ["By our own rule, a cell is partly crystallised if its cations' strongest Bragg peak is over half a perfect crystal's. Glassy ones have 0.15 to 0.4 of it, and some lie between.", "The hybrid's gaps of these glasses can miss those of real films by about 2 eV either way. Silica's is 9.9 eV against a measured 8.9 (Afanas'ev and Stesmans, 2000), and MgO's barriers on GaN are 2.3 eV for holes and 0.1 for electrons, against a measured 1.2 and 2.8 (Supardan and colleagues, 2019)."], "against_photoemission": "This very pair wasn't compared. In the check's HfO₂ on GaN, the barrier for holes is 0.31 eV above the median of 2 series of measurements (whose values span 1.3 eV). Nitrogen moves the valence edge, and this design may miss by another amount.", "quench_ps": 13.8, "partly_crystallised": false, "strongest_bragg_peak_of_the_cations": 0.355, "barriers_ev": {"electrons": 1.468, "holes": 0.085}, "r2scan_gap_at_one_k_point_ev": 1.894, "largest_force_left_ev_angstrom": 0.138, "structure_from_learned_potential": {"lattice_angstrom": [[9.567, 5.524, 0.0], [-9.567, 5.524, 0.0], [0.0, 0.0, 46.647]], "sites_fractional": [["Ga", 0.9988, 0.4975, 0.6003], ["Ga", 0.1669, 0.8353, 0.5999], ["Ga", 0.9981, 0.0011, 0.6026], ["Ga", 0.1664, 0.3334, 0.6016], ["Ga", 0.3339, 0.6668, 0.5991], ["Ga", 0.3331, 0.1681, 0.6028], ["Ga", 0.4992, 0.4975, 0.6004], ["Ga", 0.6621, 0.8266, 0.6025], ["Ga", 0.5069, 0.0007, 0.6022], ["Ga", 0.6637, 0.3286, 0.5995], ["Ga", 0.8306, 0.664, 0.6017], ["Ga", 0.8333, 0.1695, 0.5999], ["N", 0.1662, 0.6678, 0.5866], ["N", 0.3376, 0.003, 0.5885], ["N", 0.1658, 0.1646, 0.5884], ["N", 0.3331, 0.4979, 0.5875], ["N", 0.5011, 0.8336, 0.5871], ["N", 0.4976, 0.3307, 0.5874], ["N", 0.6662, 0.6635, 0.5876], ["N", 0.8299, 0.9976, 0.5889], ["N", 0.6674, 0.1665, 0.5863], ["N", 0.8306, 0.4987, 0.5879], ["N", 0.9962, 0.8328, 0.5884], ["N", 0.0021, 0.3331, 0.5868], ["Ga", 0.1667, 0.6669, 0.5453], ["Ga", 0.3347, 0.0011, 0.5463], ["Ga", 0.1668, 0.1661, 0.5462], ["Ga", 0.3331, 0.4993, 0.5456], ["Ga", 0.5007, 0.8341, 0.5457], ["Ga", 0.4991, 0.3325, 0.5456], ["Ga", 0.6668, 0.6666, 0.5458], ["Ga", 0.8328, 0.9992, 0.5464], ["Ga", 0.6665, 0.1662, 0.5451], ["Ga", 0.8331, 0.5002, 0.5457], ["Ga", 0.9992, 0.8334, 0.546], ["Ga", 0.0006, 0.3334, 0.5454], ["N", 0.0, 0.5, 0.5321], ["N", 0.1667, 0.8333, 0.5321], ["N", 0.0, 0.0, 0.5321], ["N", 0.1667, 0.3333, 0.5321], ["N", 0.3333, 0.6667, 0.5321], ["N", 0.3333, 0.1667, 0.5321], ["N", 0.5, 0.5, 0.5321], ["N", 0.6667, 0.8333, 0.5321], ["N", 0.5, 0.0, 0.5321], ["N", 0.6667, 0.3333, 0.5321], ["N", 0.8333, 0.6667, 0.5321], ["N", 0.8333, 0.1667, 0.5321], ["Ga", 0.0, 0.5, 0.4901], ["Ga", 0.1667, 0.8333, 0.4901], ["Ga", 0.0, 0.0, 0.4901], ["Ga", 0.1667, 0.3333, 0.4901], ["Ga", 0.3333, 0.6667, 0.4901], ["Ga", 0.3333, 0.1667, 0.4901], ["Ga", 0.5, 0.5, 0.4901], ["Ga", 0.6667, 0.8333, 0.4901], ["Ga", 0.5, 0.0, 0.4901], ["Ga", 0.6667, 0.3333, 0.4901], ["Ga", 0.8333, 0.6667, 0.4901], ["Ga", 0.8333, 0.1667, 0.4901], ["N", 0.1667, 0.6667, 0.4764], ["N", 0.3333, 1.0, 0.4764], ["N", 0.1667, 0.1667, 0.4764], ["N", 0.3333, 0.5, 0.4764], ["N", 0.5, 0.8333, 0.4764], ["N", 0.5, 0.3333, 0.4764], ["N", 0.6667, 0.6667, 0.4764], ["N", 0.8333, 1.0, 0.4764], ["N", 0.6667, 0.1667, 0.4764], ["N", 0.8333, 0.5, 0.4764], ["N", 0.0, 0.8333, 0.4764], ["N", 1.0, 0.3333, 0.4764], ["Ga", 0.1667, 0.6667, 0.4345], ["Ga", 0.3333, 1.0, 0.4345], ["Ga", 0.1667, 0.1667, 0.4345], ["Ga", 0.3333, 0.5, 0.4345], ["Ga", 0.5, 0.8333, 0.4345], ["Ga", 0.5, 0.3333, 0.4345], ["Ga", 0.6667, 0.6667, 0.4345], ["Ga", 0.8333, 1.0, 0.4345], ["Ga", 0.6667, 0.1667, 0.4345], ["Ga", 0.8333, 0.5, 0.4345], ["Ga", 0.0, 0.8333, 0.4345], ["Ga", 1.0, 0.3333, 0.4345], ["N", 0.0, 0.5, 0.4207], ["N", 0.1667, 0.8333, 0.4207], ["N", 0.0, 0.0, 0.4207], ["N", 0.1667, 0.3333, 0.4207], ["N", 0.3333, 0.6667, 0.4207], ["N", 0.3333, 0.1667, 0.4207], ["N", 0.5, 0.5, 0.4207], ["N", 0.6667, 0.8333, 0.4207], ["N", 0.5, 0.0, 0.4207], ["N", 0.6667, 0.3333, 0.4207], ["N", 0.8333, 0.6667, 0.4207], ["N", 0.8333, 0.1667, 0.4207], ["Ga", 0.0, 0.5, 0.3788], ["Ga", 0.1667, 0.8333, 0.3788], ["Ga", 0.0, 0.0, 0.3788], ["Ga", 0.1667, 0.3333, 0.3788], ["Ga", 0.3333, 0.6667, 0.3788], ["Ga", 0.3333, 0.1667, 0.3788], ["Ga", 0.5, 0.5, 0.3788], ["Ga", 0.6667, 0.8333, 0.3788], ["Ga", 0.5, 0.0, 0.3788], ["Ga", 0.6667, 0.3333, 0.3788], ["Ga", 0.8333, 0.6667, 0.3788], ["Ga", 0.8333, 0.1667, 0.3788], ["N", 0.1667, 0.6667, 0.3651], ["N", 0.3333, 1.0, 0.3651], ["N", 0.1667, 0.1667, 0.3651], ["N", 0.3333, 0.5, 0.3651], ["N", 0.5, 0.8333, 0.3651], ["N", 0.5, 0.3333, 0.3651], ["N", 0.6667, 0.6667, 0.3651], ["N", 0.8333, 1.0, 0.3651], ["N", 0.6667, 0.1667, 0.3651], ["N", 0.8333, 0.5, 0.3651], ["N", 0.0, 0.8333, 0.3651], ["N", 1.0, 0.3333, 0.3651], ["H", 0.3333, 1.0, 0.3432], ["H", 0.1667, 0.1667, 0.3432], ["H", 0.3333, 0.5, 0.3432], ["H", 0.5, 0.8333, 0.3432], ["H", 0.6667, 0.6667, 0.3432], ["H", 0.6667, 0.1667, 0.3432], ["H", 0.8333, 0.5, 0.3432], ["H", 0.0, 0.8333, 0.3432], ["H", 1.0, 0.3333, 0.3432], ["Ga", 0.0002, 0.5077, 0.9981], ["Ga", 0.1664, 0.8372, 0.0001], ["Ga", 0.0028, 0.0061, 0.9987], ["Ga", 0.1731, 0.3374, 0.0007], ["Ga", 0.337, 0.6707, 0.0076], ["Ga", 0.3326, 0.1703, 0.0016], ["Ga", 0.5072, 0.5054, 0.0012], ["Ga", 0.6714, 0.8393, 0.9979], ["Ga", 0.4999, 0.0037, 0.0012], ["Ga", 0.6662, 0.3334, 0.9994], ["Ga", 0.8359, 0.6716, 0.9989], ["Ga", 0.8396, 0.1719, 0.0009], ["N", 0.1678, 0.6697, 0.0129], ["N", 0.3328, 0.0008, 0.0145], ["N", 0.1663, 0.1697, 0.0151], ["N", 0.3391, 0.5045, 0.0143], ["N", 0.5038, 0.8378, 0.0141], ["N", 0.5034, 0.3372, 0.0143], ["N", 0.6714, 0.6735, 0.0136], ["N", 0.8349, 0.0034, 0.0135], ["N", 0.6692, 0.1674, 0.0137], ["N", 0.8341, 0.5041, 0.013], ["N", 0.001, 0.8377, 0.0131], ["N", 0.0065, 0.3439, 0.0132], ["Ga", 0.1645, 0.6666, 0.0563], ["Ga", 0.3331, 0.0001, 0.056], ["Ga", 0.166, 0.1661, 0.0561], ["Ga", 0.334, 0.4985, 0.0568], ["Ga", 0.5031, 0.8359, 0.0565], ["Ga", 0.5009, 0.3336, 0.0559], ["Ga", 0.6681, 0.6681, 0.0553], ["Ga", 0.8339, 0.0003, 0.0553], ["Ga", 0.6675, 0.1673, 0.0557], ["Ga", 0.8331, 0.5006, 0.0551], ["Ga", 0.9995, 0.8342, 0.0552], ["Ga", 0.001, 0.3351, 0.0553], ["N", 0.0, 0.5, 0.0694], ["N", 0.1667, 0.8333, 0.0694], ["N", 0.0, 0.0, 0.0694], ["N", 0.1667, 0.3333, 0.0694], ["N", 0.3333, 0.6667, 0.0694], ["N", 0.3333, 0.1667, 0.0694], ["N", 0.5, 0.5, 0.0694], ["N", 0.6667, 0.8333, 0.0694], ["N", 0.5, 0.0, 0.0694], ["N", 0.6667, 0.3333, 0.0694], ["N", 0.8333, 0.6667, 0.0694], ["N", 0.8333, 0.1667, 0.0694], ["Ga", 0.0, 0.5, 0.1114], ["Ga", 0.1667, 0.8333, 0.1114], ["Ga", 0.0, 0.0, 0.1114], ["Ga", 0.1667, 0.3333, 0.1114], ["Ga", 0.3333, 0.6667, 0.1114], ["Ga", 0.3333, 0.1667, 0.1114], ["Ga", 0.5, 0.5, 0.1114], ["Ga", 0.6667, 0.8333, 0.1114], ["Ga", 0.5, 0.0, 0.1114], ["Ga", 0.6667, 0.3333, 0.1114], ["Ga", 0.8333, 0.6667, 0.1114], ["Ga", 0.8333, 0.1667, 0.1114], ["N", 0.1667, 0.6667, 0.1251], ["N", 0.3333, 1.0, 0.1251], ["N", 0.1667, 0.1667, 0.1251], ["N", 0.3333, 0.5, 0.1251], ["N", 0.5, 0.8333, 0.1251], ["N", 0.5, 0.3333, 0.1251], ["N", 0.6667, 0.6667, 0.1251], ["N", 0.8333, 1.0, 0.1251], ["N", 0.6667, 0.1667, 0.1251], ["N", 0.8333, 0.5, 0.1251], ["N", 0.0, 0.8333, 0.1251], ["N", 1.0, 0.3333, 0.1251], ["Ga", 0.1667, 0.6667, 0.167], ["Ga", 0.3333, 1.0, 0.167], ["Ga", 0.1667, 0.1667, 0.167], ["Ga", 0.3333, 0.5, 0.167], ["Ga", 0.5, 0.8333, 0.167], ["Ga", 0.5, 0.3333, 0.167], ["Ga", 0.6667, 0.6667, 0.167], ["Ga", 0.8333, 1.0, 0.167], ["Ga", 0.6667, 0.1667, 0.167], ["Ga", 0.8333, 0.5, 0.167], ["Ga", 0.0, 0.8333, 0.167], ["Ga", 1.0, 0.3333, 0.167], ["N", 0.0, 0.5, 0.1808], ["N", 0.1667, 0.8333, 0.1808], ["N", 0.0, 0.0, 0.1808], ["N", 0.1667, 0.3333, 0.1808], ["N", 0.3333, 0.6667, 0.1808], ["N", 0.3333, 0.1667, 0.1808], ["N", 0.5, 0.5, 0.1808], ["N", 0.6667, 0.8333, 0.1808], ["N", 0.5, 0.0, 0.1808], ["N", 0.6667, 0.3333, 0.1808], ["N", 0.8333, 0.6667, 0.1808], ["N", 0.8333, 0.1667, 0.1808], ["Ga", 0.0, 0.5, 0.2227], ["Ga", 0.1667, 0.8333, 0.2227], ["Ga", 0.0, 0.0, 0.2227], ["Ga", 0.1667, 0.3333, 0.2227], ["Ga", 0.3333, 0.6667, 0.2227], ["Ga", 0.3333, 0.1667, 0.2227], ["Ga", 0.5, 0.5, 0.2227], ["Ga", 0.6667, 0.8333, 0.2227], ["Ga", 0.5, 0.0, 0.2227], ["Ga", 0.6667, 0.3333, 0.2227], ["Ga", 0.8333, 0.6667, 0.2227], ["Ga", 0.8333, 0.1667, 0.2227], ["N", 0.1667, 0.6667, 0.2364], ["N", 0.3333, 1.0, 0.2364], ["N", 0.1667, 0.1667, 0.2364], ["N", 0.3333, 0.5, 0.2364], ["N", 0.5, 0.8333, 0.2364], ["N", 0.5, 0.3333, 0.2364], ["N", 0.6667, 0.6667, 0.2364], ["N", 0.8333, 1.0, 0.2364], ["N", 0.6667, 0.1667, 0.2364], ["N", 0.8333, 0.5, 0.2364], ["N", 0.0, 0.8333, 0.2364], ["N", 1.0, 0.3333, 0.2364], ["H", 0.3333, 1.0, 0.2583], ["H", 0.1667, 0.1667, 0.2583], ["H", 0.3333, 0.5, 0.2583], ["H", 0.5, 0.8333, 0.2583], ["H", 0.6667, 0.6667, 0.2583], ["H", 0.6667, 0.1667, 0.2583], ["H", 0.8333, 0.5, 0.2583], ["H", 0.0, 0.8333, 0.2583], ["H", 1.0, 0.3333, 0.2583], ["N", 0.1669, 0.8427, 0.6408], ["Hf", 0.6679, 0.472, 0.6645], ["N", 0.1446, 0.9176, 0.9082], ["O", 0.6991, 0.1127, 0.9125], ["O", 0.5061, 0.1007, 0.693], ["O", 0.8275, 0.7019, 0.9045], ["O", 0.4889, 0.1839, 0.7462], ["O", 0.698, 0.7006, 0.7354], ["N", 0.1468, 0.2154, 0.6948], ["O", 0.5618, 0.7947, 0.6986], ["O", 0.8837, 0.7952, 0.7899], ["N", 0.6857, 0.1808, 0.8561], ["O", 0.5573, 0.5013, 0.9077], ["Hf", 0.3937, 0.3338, 0.9363], ["O", 0.2246, 0.2796, 0.9117], ["Hf", 0.3521, 0.1964, 0.8374], ["O", 0.5577, 0.4604, 0.7638], ["O", 0.633, 0.785, 0.6408], ["Hf", 0.7707, 0.6054, 0.7673], ["O", 0.3261, 0.6601, 0.6387], ["O", 0.2035, 0.3434, 0.9617], ["Hf", 0.0394, 0.1994, 0.9387], ["O", 0.1954, 0.2109, 0.8576], ["O", 0.1571, 0.8311, 0.9599], ["Hf", 0.1439, 0.3647, 0.7226], ["Hf", 0.164, 0.3557, 0.8786], ["Hf", 0.6927, 0.1875, 0.6682], ["O", 0.3978, 0.9096, 0.9103], ["O", 0.0103, 0.5118, 0.6387], ["N", 0.7744, 0.4117, 0.9024], ["O", 0.6909, 0.9884, 0.7475], ["Hf", 0.8338, 0.1443, 0.8782], ["Hf", 0.0444, 0.996, 0.7794], ["O", 0.3857, 0.8628, 0.7454], ["Hf", 0.355, 0.7046, 0.7161], ["O", 0.9844, 0.5311, 0.9576], ["O", 0.7724, 0.4737, 0.7947], ["Hf", 0.7618, 0.8981, 0.7184], ["O", 0.7186, 0.1639, 0.8], ["Hf", 0.3502, 0.0089, 0.6615], ["N", 0.0914, 0.6581, 0.8918], ["Hf", 0.604, 0.9946, 0.8312], ["O", 0.8308, 0.5029, 0.849], ["Hf", 0.0057, 0.723, 0.9273], ["O", 0.9616, 0.8897, 0.8494], ["N", 0.5324, 0.0214, 0.6427], ["Zn", 0.5953, 0.9064, 0.6627], ["Hf", 0.5029, 0.718, 0.8663], ["N", 0.3341, 0.1696, 0.9622], ["Hf", 0.365, 0.0119, 0.7268], ["O", 0.5613, 0.7647, 0.9063], ["Hf", 0.3888, 0.252, 0.7685], ["O", 0.0119, 0.6651, 0.6854], ["O", 0.4908, 0.2284, 0.8051], ["Hf", 0.9481, 0.4993, 0.7102], ["O", 0.4734, 0.9803, 0.9613], ["O", 0.1481, 0.5606, 0.724], ["O", 0.2327, 0.1634, 0.8006], ["O", 0.3378, 0.1728, 0.644], ["Hf", 0.9879, 0.1835, 0.6663], ["O", 0.5192, 0.5123, 0.961], ["O", 0.303, 0.3515, 0.7452], ["O", 0.2172, 0.9885, 0.695], ["Hf", 0.7967, 0.8594, 0.8263], ["Hf", 0.5995, 0.2342, 0.8896], ["O", 0.9806, 0.2994, 0.7513], ["Hf", 0.848, 0.1283, 0.7716], ["O", 0.2686, 0.0101, 0.8554], ["O", 0.6794, 0.3165, 0.9608], ["O", 0.8219, 0.6629, 0.6441], ["O", 0.9235, 0.0517, 0.8038], ["Hf", 0.9502, 0.4677, 0.8769], ["N", 0.6567, 0.8348, 0.9578], ["Hf", 0.698, 0.5423, 0.8749], ["O", 0.9914, 0.3413, 0.6914], ["Hf", 0.8469, 0.3509, 0.9394], ["O", 0.4264, 0.1858, 0.9117], ["O", 0.9895, 0.9985, 0.6432], ["N", 0.4234, 0.8413, 0.8519], ["O", 0.6511, 0.3172, 0.6397], ["Hf", 0.9876, 0.8291, 0.6639], ["Hf", 0.0862, 0.0135, 0.8783], ["Zn", 0.5288, 0.8344, 0.7676], ["O", 0.8431, 0.2, 0.6393], ["O", 0.2177, 0.0389, 0.7522], ["Hf", 0.6887, 0.3221, 0.822], ["O", 0.7809, 0.0588, 0.6861], ["Hf", 0.3149, 0.0076, 0.9391], ["O", 0.627, 0.8611, 0.8033], ["Zn", 0.4653, 0.6326, 0.66], ["O", 0.4972, 0.4799, 0.6405], ["N", 0.5483, 0.336, 0.8576], ["Zn", 0.0952, 0.0489, 0.717], ["Hf", 0.6708, 0.6755, 0.9362], ["O", 0.3251, 0.5365, 0.8694], ["O", 0.8819, 0.5725, 0.7402], ["O", 0.435, 0.6519, 0.7497], ["Hf", 0.4957, 0.527, 0.7284], ["O", 0.1643, 0.3139, 0.6413], ["N", 0.9934, 0.3356, 0.9079], ["Hf", 0.2647, 0.8425, 0.8781], ["O", 0.88, 0.2071, 0.9613], ["O", 0.915, 0.8832, 0.6965], ["Hf", 0.1661, 0.6711, 0.6571], ["O", 0.7642, 0.3827, 0.6884], ["O", 0.8374, 0.6865, 0.9585], ["Hf", 0.3285, 0.3389, 0.6713], ["O", 0.0044, 0.0343, 0.96], ["N", 0.3359, 0.5151, 0.6946], ["O", 0.9919, 0.3218, 0.8543], ["N", 0.5201, 0.4179, 0.6941], ["O", 0.3166, 0.8158, 0.6864], ["N", 0.9502, 0.0266, 0.7467], ["Hf", 0.5758, 0.925, 0.9323], ["O", 0.6507, 0.6691, 0.8489], ["O", 0.9669, 0.0815, 0.8974], ["N", 0.7308, 0.9554, 0.8558]]}, "structure_after_r2scan": {"lattice_angstrom": [[9.567, 5.524, 0.0], [-9.567, 5.524, 0.0], [0.0, 0.0, 46.647]], "sites_fractional": [["Ga", 0.9989, 0.4964, 0.6009], ["Ga", 0.1666, 0.8333, 0.5999], ["Ga", 0.9977, 0.9993, 0.6029], ["Ga", 0.1645, 0.3312, 0.602], ["Ga", 0.3339, 0.6654, 0.5999], ["Ga", 0.3323, 0.1673, 0.6022], ["Ga", 0.4986, 0.497, 0.6006], ["Ga", 0.6625, 0.8257, 0.6024], ["Ga", 0.5062, 0.9989, 0.6022], ["Ga", 0.6627, 0.3274, 0.5997], ["Ga", 0.8306, 0.6632, 0.6024], ["Ga", 0.8324, 0.1685, 0.6004], ["N", 0.1664, 0.6659, 0.5868], ["N", 0.3369, 0.0022, 0.5883], ["N", 0.1648, 0.1636, 0.5883], ["N", 0.3318, 0.4963, 0.5878], ["N", 0.5005, 0.8317, 0.5871], ["N", 0.4974, 0.3306, 0.5872], ["N", 0.6665, 0.6623, 0.5876], ["N", 0.8301, 0.9973, 0.589], ["N", 0.667, 0.1657, 0.5864], ["N", 0.8308, 0.4978, 0.5883], ["N", 0.9958, 0.8314, 0.5885], ["N", 0.001, 0.3319, 0.5871], ["Ga", 0.1668, 0.6666, 0.5455], ["Ga", 0.3347, 0.001, 0.5463], ["Ga", 0.1665, 0.1662, 0.5463], ["Ga", 0.3328, 0.4992, 0.5459], ["Ga", 0.5004, 0.8337, 0.5458], ["Ga", 0.4992, 0.3327, 0.5456], ["Ga", 0.667, 0.6664, 0.546], ["Ga", 0.8328, 0.9994, 0.5466], ["Ga", 0.6666, 0.1662, 0.5453], ["Ga", 0.8333, 0.5003, 0.5461], ["Ga", 0.9989, 0.8332, 0.5462], ["Ga", 0.0006, 0.3334, 0.5457], ["N", 0.0, 0.5, 0.5321], ["N", 0.1667, 0.8333, 0.5321], ["N", 0.0, 0.0, 0.5321], ["N", 0.1667, 0.3333, 0.5321], ["N", 0.3333, 0.6667, 0.5321], ["N", 0.3333, 0.1667, 0.5321], ["N", 0.5, 0.5, 0.5321], ["N", 0.6667, 0.8333, 0.5321], ["N", 0.5, 0.0, 0.5321], ["N", 0.6667, 0.3333, 0.5321], ["N", 0.8333, 0.6667, 0.5321], ["N", 0.8333, 0.1667, 0.5321], ["Ga", 0.0, 0.5, 0.4901], ["Ga", 0.1667, 0.8333, 0.4901], ["Ga", 0.0, 0.0, 0.4901], ["Ga", 0.1667, 0.3333, 0.4901], ["Ga", 0.3333, 0.6667, 0.4901], ["Ga", 0.3333, 0.1667, 0.4901], ["Ga", 0.5, 0.5, 0.4901], ["Ga", 0.6667, 0.8333, 0.4901], ["Ga", 0.5, 0.0, 0.4901], ["Ga", 0.6667, 0.3333, 0.4901], ["Ga", 0.8333, 0.6667, 0.4901], ["Ga", 0.8333, 0.1667, 0.4901], ["N", 0.1667, 0.6667, 0.4764], ["N", 0.3333, 1.0, 0.4764], ["N", 0.1667, 0.1667, 0.4764], ["N", 0.3333, 0.5, 0.4764], ["N", 0.5, 0.8333, 0.4764], ["N", 0.5, 0.3333, 0.4764], ["N", 0.6667, 0.6667, 0.4764], ["N", 0.8333, 1.0, 0.4764], ["N", 0.6667, 0.1667, 0.4764], ["N", 0.8333, 0.5, 0.4764], ["N", 0.0, 0.8333, 0.4764], ["N", 1.0, 0.3333, 0.4764], ["Ga", 0.1667, 0.6667, 0.4345], ["Ga", 0.3333, 1.0, 0.4345], ["Ga", 0.1667, 0.1667, 0.4345], ["Ga", 0.3333, 0.5, 0.4345], ["Ga", 0.5, 0.8333, 0.4345], ["Ga", 0.5, 0.3333, 0.4345], ["Ga", 0.6667, 0.6667, 0.4345], ["Ga", 0.8333, 1.0, 0.4345], ["Ga", 0.6667, 0.1667, 0.4345], ["Ga", 0.8333, 0.5, 0.4345], ["Ga", 0.0, 0.8333, 0.4345], ["Ga", 1.0, 0.3333, 0.4345], ["N", 0.0, 0.5, 0.4207], ["N", 0.1667, 0.8333, 0.4207], ["N", 0.0, 0.0, 0.4207], ["N", 0.1667, 0.3333, 0.4207], ["N", 0.3333, 0.6667, 0.4207], ["N", 0.3333, 0.1667, 0.4207], ["N", 0.5, 0.5, 0.4207], ["N", 0.6667, 0.8333, 0.4207], ["N", 0.5, 0.0, 0.4207], ["N", 0.6667, 0.3333, 0.4207], ["N", 0.8333, 0.6667, 0.4207], ["N", 0.8333, 0.1667, 0.4207], ["Ga", 0.0, 0.5, 0.3788], ["Ga", 0.1667, 0.8333, 0.3788], ["Ga", 0.0, 0.0, 0.3788], ["Ga", 0.1667, 0.3333, 0.3788], ["Ga", 0.3333, 0.6667, 0.3788], ["Ga", 0.3333, 0.1667, 0.3788], ["Ga", 0.5, 0.5, 0.3788], ["Ga", 0.6667, 0.8333, 0.3788], ["Ga", 0.5, 0.0, 0.3788], ["Ga", 0.6667, 0.3333, 0.3788], ["Ga", 0.8333, 0.6667, 0.3788], ["Ga", 0.8333, 0.1667, 0.3788], ["N", 0.1667, 0.6667, 0.3651], ["N", 0.3333, 1.0, 0.3651], ["N", 0.1667, 0.1667, 0.3651], ["N", 0.3333, 0.5, 0.3651], ["N", 0.5, 0.8333, 0.3651], ["N", 0.5, 0.3333, 0.3651], ["N", 0.6667, 0.6667, 0.3651], ["N", 0.8333, 1.0, 0.3651], ["N", 0.6667, 0.1667, 0.3651], ["N", 0.8333, 0.5, 0.3651], ["N", 0.0, 0.8333, 0.3651], ["N", 1.0, 0.3333, 0.3651], ["H", 0.3333, 1.0, 0.3432], ["H", 0.1667, 0.1667, 0.3432], ["H", 0.3333, 0.5, 0.3432], ["H", 0.5, 0.8333, 0.3432], ["H", 0.6667, 0.6667, 0.3432], ["H", 0.6667, 0.1667, 0.3432], ["H", 0.8333, 0.5, 0.3432], ["H", 0.0, 0.8333, 0.3432], ["H", 1.0, 0.3333, 0.3432], ["Ga", 0.9974, 0.5034, 0.9977], ["Ga", 0.1639, 0.8337, 1.0], ["Ga", 0.0007, 0.0028, 0.9986], ["Ga", 0.17, 0.3337, 0.0002], ["Ga", 0.3353, 0.6681, 0.0072], ["Ga", 0.3304, 0.1669, 0.0012], ["Ga", 0.5048, 0.5016, 0.0009], ["Ga", 0.6689, 0.8352, 0.9978], ["Ga", 0.4977, 0.9998, 0.0008], ["Ga", 0.6644, 0.3301, 0.9992], ["Ga", 0.8334, 0.6683, 0.9988], ["Ga", 0.8373, 0.1681, 0.0009], ["N", 0.1655, 0.6661, 0.013], ["N", 0.331, 0.9974, 0.0144], ["N", 0.1645, 0.1671, 0.0151], ["N", 0.3368, 0.5015, 0.014], ["N", 0.5021, 0.8349, 0.0142], ["N", 0.5015, 0.3341, 0.0143], ["N", 0.6688, 0.6695, 0.0136], ["N", 0.833, 1.0, 0.0136], ["N", 0.6671, 0.164, 0.0137], ["N", 0.8324, 0.5012, 0.0131], ["N", 0.999, 0.8346, 0.0132], ["N", 0.0043, 0.3407, 0.0131], ["Ga", 0.1642, 0.6663, 0.056], ["Ga", 0.333, 0.9998, 0.0557], ["Ga", 0.1658, 0.1659, 0.0559], ["Ga", 0.3338, 0.4982, 0.0564], ["Ga", 0.5028, 0.8357, 0.0563], ["Ga", 0.5007, 0.3333, 0.0557], ["Ga", 0.6678, 0.6677, 0.0552], ["Ga", 0.8336, 0.9999, 0.0551], ["Ga", 0.6671, 0.1668, 0.0555], ["Ga", 0.8328, 0.5004, 0.0549], ["Ga", 0.9992, 0.834, 0.055], ["Ga", 0.0008, 0.3349, 0.0551], ["N", 0.0, 0.5, 0.0694], ["N", 0.1667, 0.8333, 0.0694], ["N", 0.0, 0.0, 0.0694], ["N", 0.1667, 0.3333, 0.0694], ["N", 0.3333, 0.6667, 0.0694], ["N", 0.3333, 0.1667, 0.0694], ["N", 0.5, 0.5, 0.0694], ["N", 0.6667, 0.8333, 0.0694], ["N", 0.5, 0.0, 0.0694], ["N", 0.6667, 0.3333, 0.0694], ["N", 0.8333, 0.6667, 0.0694], ["N", 0.8333, 0.1667, 0.0694], ["Ga", 0.0, 0.5, 0.1114], ["Ga", 0.1667, 0.8333, 0.1114], ["Ga", 0.0, 0.0, 0.1114], ["Ga", 0.1667, 0.3333, 0.1114], ["Ga", 0.3333, 0.6667, 0.1114], ["Ga", 0.3333, 0.1667, 0.1114], ["Ga", 0.5, 0.5, 0.1114], ["Ga", 0.6667, 0.8333, 0.1114], ["Ga", 0.5, 0.0, 0.1114], ["Ga", 0.6667, 0.3333, 0.1114], ["Ga", 0.8333, 0.6667, 0.1114], ["Ga", 0.8333, 0.1667, 0.1114], ["N", 0.1667, 0.6667, 0.1251], ["N", 0.3333, 1.0, 0.1251], ["N", 0.1667, 0.1667, 0.1251], ["N", 0.3333, 0.5, 0.1251], ["N", 0.5, 0.8333, 0.1251], ["N", 0.5, 0.3333, 0.1251], ["N", 0.6667, 0.6667, 0.1251], ["N", 0.8333, 1.0, 0.1251], ["N", 0.6667, 0.1667, 0.1251], ["N", 0.8333, 0.5, 0.1251], ["N", 0.0, 0.8333, 0.1251], ["N", 1.0, 0.3333, 0.1251], ["Ga", 0.1667, 0.6667, 0.167], ["Ga", 0.3333, 1.0, 0.167], ["Ga", 0.1667, 0.1667, 0.167], ["Ga", 0.3333, 0.5, 0.167], ["Ga", 0.5, 0.8333, 0.167], ["Ga", 0.5, 0.3333, 0.167], ["Ga", 0.6667, 0.6667, 0.167], ["Ga", 0.8333, 1.0, 0.167], ["Ga", 0.6667, 0.1667, 0.167], ["Ga", 0.8333, 0.5, 0.167], ["Ga", 0.0, 0.8333, 0.167], ["Ga", 1.0, 0.3333, 0.167], ["N", 0.0, 0.5, 0.1808], ["N", 0.1667, 0.8333, 0.1808], ["N", 0.0, 0.0, 0.1808], ["N", 0.1667, 0.3333, 0.1808], ["N", 0.3333, 0.6667, 0.1808], ["N", 0.3333, 0.1667, 0.1808], ["N", 0.5, 0.5, 0.1808], ["N", 0.6667, 0.8333, 0.1808], ["N", 0.5, 0.0, 0.1808], ["N", 0.6667, 0.3333, 0.1808], ["N", 0.8333, 0.6667, 0.1808], ["N", 0.8333, 0.1667, 0.1808], ["Ga", 0.0, 0.5, 0.2227], ["Ga", 0.1667, 0.8333, 0.2227], ["Ga", 0.0, 0.0, 0.2227], ["Ga", 0.1667, 0.3333, 0.2227], ["Ga", 0.3333, 0.6667, 0.2227], ["Ga", 0.3333, 0.1667, 0.2227], ["Ga", 0.5, 0.5, 0.2227], ["Ga", 0.6667, 0.8333, 0.2227], ["Ga", 0.5, 0.0, 0.2227], ["Ga", 0.6667, 0.3333, 0.2227], ["Ga", 0.8333, 0.6667, 0.2227], ["Ga", 0.8333, 0.1667, 0.2227], ["N", 0.1667, 0.6667, 0.2364], ["N", 0.3333, 1.0, 0.2364], ["N", 0.1667, 0.1667, 0.2364], ["N", 0.3333, 0.5, 0.2364], ["N", 0.5, 0.8333, 0.2364], ["N", 0.5, 0.3333, 0.2364], ["N", 0.6667, 0.6667, 0.2364], ["N", 0.8333, 1.0, 0.2364], ["N", 0.6667, 0.1667, 0.2364], ["N", 0.8333, 0.5, 0.2364], ["N", 0.0, 0.8333, 0.2364], ["N", 1.0, 0.3333, 0.2364], ["H", 0.3333, 1.0, 0.2583], ["H", 0.1667, 0.1667, 0.2583], ["H", 0.3333, 0.5, 0.2583], ["H", 0.5, 0.8333, 0.2583], ["H", 0.6667, 0.6667, 0.2583], ["H", 0.6667, 0.1667, 0.2583], ["H", 0.8333, 0.5, 0.2583], ["H", 0.0, 0.8333, 0.2583], ["H", 1.0, 0.3333, 0.2583], ["N", 0.1689, 0.8362, 0.6405], ["Hf", 0.6642, 0.468, 0.6645], ["N", 0.1387, 0.9046, 0.9081], ["O", 0.6952, 0.0998, 0.9132], ["O", 0.4968, 0.0933, 0.6926], ["O", 0.8193, 0.6865, 0.9045], ["O", 0.476, 0.158, 0.7461], ["O", 0.6883, 0.6833, 0.7357], ["N", 0.1401, 0.2052, 0.6947], ["O", 0.553, 0.7786, 0.6979], ["O", 0.8732, 0.7737, 0.7902], ["N", 0.6736, 0.1586, 0.8567], ["O", 0.5501, 0.4879, 0.9074], ["Hf", 0.3882, 0.3233, 0.9357], ["O", 0.2178, 0.268, 0.9116], ["Hf", 0.3453, 0.1797, 0.837], ["O", 0.549, 0.4396, 0.7636], ["O", 0.635, 0.7854, 0.6405], ["Hf", 0.7607, 0.5853, 0.7673], ["O", 0.3283, 0.6588, 0.6394], ["O", 0.1975, 0.3352, 0.9614], ["Hf", 0.0345, 0.1899, 0.9382], ["O", 0.1909, 0.1963, 0.8571], ["O", 0.1518, 0.822, 0.9602], ["Hf", 0.1356, 0.3512, 0.7234], ["Hf", 0.1564, 0.3383, 0.8778], ["Hf", 0.6859, 0.1815, 0.6688], ["O", 0.392, 0.9006, 0.91], ["O", 0.0142, 0.509, 0.6393], ["N", 0.7672, 0.3958, 0.9021], ["O", 0.6821, 0.9697, 0.7484], ["Hf", 0.8257, 0.1283, 0.8781], ["Hf", 0.0332, 0.9736, 0.7795], ["O", 0.376, 0.8475, 0.7464], ["Hf", 0.3479, 0.6908, 0.7169], ["O", 0.9789, 0.5202, 0.9574], ["O", 0.7652, 0.4565, 0.7947], ["Hf", 0.7512, 0.8805, 0.719], ["O", 0.7103, 0.1449, 0.8007], ["Hf", 0.347, 0.008, 0.6606], ["N", 0.0826, 0.6445, 0.8925], ["Hf", 0.5939, 0.975, 0.8317], ["O", 0.8252, 0.4863, 0.8488], ["Hf", 0.9983, 0.7124, 0.927], ["O", 0.9529, 0.8712, 0.8498], ["N", 0.5275, 0.0156, 0.6426], ["Zn", 0.5948, 0.9036, 0.6631], ["Hf", 0.4948, 0.6986, 0.8666], ["N", 0.3301, 0.1604, 0.9621], ["Hf", 0.35, 0.9894, 0.7258], ["O", 0.5512, 0.7483, 0.9067], ["Hf", 0.3796, 0.2307, 0.7681], ["O", 0.0108, 0.6603, 0.6859], ["O", 0.4852, 0.2168, 0.8048], ["Hf", 0.9435, 0.4901, 0.7096], ["O", 0.4671, 0.968, 0.9614], ["O", 0.1408, 0.5484, 0.7241], ["O", 0.224, 0.1396, 0.8002], ["O", 0.3343, 0.1686, 0.643], ["Hf", 0.9791, 0.1717, 0.6668], ["O", 0.5134, 0.5012, 0.961], ["O", 0.2946, 0.3335, 0.7453], ["O", 0.2015, 0.9735, 0.6929], ["Hf", 0.7868, 0.8392, 0.8267], ["Hf", 0.5908, 0.2172, 0.8897], ["O", 0.977, 0.2822, 0.753], ["Hf", 0.8414, 0.1102, 0.7722], ["O", 0.263, 0.9939, 0.8551], ["O", 0.6759, 0.3079, 0.9611], ["O", 0.8241, 0.6599, 0.6443], ["O", 0.9159, 0.0319, 0.8041], ["Hf", 0.9452, 0.4542, 0.877], ["N", 0.6469, 0.8219, 0.958], ["Hf", 0.692, 0.5254, 0.8747], ["O", 0.9786, 0.325, 0.693], ["Hf", 0.8418, 0.3388, 0.9392], ["O", 0.418, 0.174, 0.9118], ["O", 0.9885, 0.993, 0.6432], ["N", 0.414, 0.8205, 0.8527], ["O", 0.6446, 0.3123, 0.6397], ["Hf", 0.9915, 0.8276, 0.665], ["Hf", 0.0803, 0.9989, 0.8776], ["Zn", 0.518, 0.8187, 0.7686], ["O", 0.8373, 0.194, 0.6397], ["O", 0.2054, 0.0164, 0.7514], ["Hf", 0.6816, 0.3038, 0.8217], ["O", 0.7715, 0.0474, 0.6864], ["Hf", 0.3086, 0.9962, 0.939], ["O", 0.6167, 0.8394, 0.8043], ["Zn", 0.4704, 0.6325, 0.6609], ["O", 0.4953, 0.4784, 0.6406], ["N", 0.543, 0.3186, 0.8576], ["Zn", 0.0872, 0.0387, 0.7175], ["Hf", 0.6626, 0.6632, 0.9358], ["O", 0.3154, 0.5196, 0.8692], ["O", 0.8721, 0.5538, 0.7402], ["O", 0.4267, 0.6364, 0.7503], ["Hf", 0.4862, 0.5095, 0.7289], ["O", 0.1558, 0.3068, 0.6415], ["N", 0.9861, 0.3223, 0.9081], ["Hf", 0.257, 0.8269, 0.878], ["O", 0.8755, 0.1971, 0.9617], ["O", 0.903, 0.8699, 0.6963], ["Hf", 0.1682, 0.6682, 0.6581], ["O", 0.7594, 0.3777, 0.6878], ["O", 0.8293, 0.6776, 0.9588], ["Hf", 0.3212, 0.3344, 0.6713], ["O", 1.0, 0.0251, 0.9601], ["N", 0.3261, 0.5023, 0.6953], ["O", 0.9832, 0.3046, 0.8543], ["N", 0.5134, 0.4077, 0.6936], ["O", 0.3114, 0.8107, 0.6888], ["N", 0.9388, 0.0068, 0.7472], ["Hf", 0.5672, 0.9117, 0.9318], ["O", 0.6425, 0.6506, 0.849], ["O", 0.9635, 0.0691, 0.8971], ["N", 0.7217, 0.9371, 0.8562]]}, "definitions": "The barrier for holes is the channel's valence edge less the insulator's, and that for electrons is the insulator's conduction edge less the channel's. By our own rule, the glass's valence edge passes over one filled level for every 20 anions, which in oxides usually puts it 0.2 to 0.7 eV under the highest, and with nitrogen can put it further. Its conduction edge passes over up to as many empty levels that are spread over fewer than ten atoms.", "run_times": ["r²SCAN and HSE06 on the channel's crystal (4 atoms): 11 s on 16 vCPUs (Intel Xeon).", "melt, quench and vibrations of the glass with PET-MAD, 6 runs (109 atoms): 1,835 to 1,954 s each on 4 vCPUs (AMD EPYC).", "r²SCAN relaxation of the glass in the DFT code, 6 runs (109 atoms): 480 to 856 s each on 16 vCPUs (Intel Xeon).", "levels of the glass in the DFT code, once with HSE06 and twice with dielectric-dependent PBE0, 6 runs (109 atoms): 718 to 1,868 s each on 16 vCPUs (Intel Xeon).", "melt and quench of the insulator on the channel with PET-MAD, 10 runs (285 atoms): 658 to 2,030 s each on 16 vCPUs (AMD EPYC, Intel Xeon).", "r²SCAN relaxation of the stack in the DFT code, 10 runs (375 atoms): 601 to 1,968 s each on 16 vCPUs (Intel Xeon)."]}